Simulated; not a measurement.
{"material": "amorphous Al₀.₅Zr₀.₅O₁.₀₇N₀.₄₆ on GaN", "family": "amorphous insulators on GaN and silicon carbide", "design": {"channel": "GaN", "host": "Zr", "guest": "Al", "share": 0.5, "nitrogen": 0.3}, "what": "one cell of amorphous Al₀.₅Zr₀.₅O₁.₀₇N₀.₄₆", "formula": "Al22Zr22N20O47", "method": "Quenched from the melt with the learned potential PET-MAD, which also gave the vibrations, and relaxed with its cell in r²SCAN (our DFT code). The gap with vibrations is from one snapshot, so its difference from the gap at rest is noisy. A gap is at Γ. It passes over one filled level for every 20 anions, and up to as many empty ones that are spread over fewer than ten atoms. The optical permittivity is from r²SCAN in VASP.", "check_against_measurements": {"summary": "Barriers for holes were compared with 18 photoemission values from three groups, mostly of simple oxides on GaN. A change of insulator within one group's values was 0.63 eV off, against 1.03 eV for predicting no change, but among the metal oxides alone it was hardly better than predicting no change. Barriers for electrons failed the same check (1.6 eV off, no better than no change), and oxynitrides, the interface's own dipole and the other properties are unchecked.", "properties": {"barrier for holes": {"bar": "missed, with an error in a change of 0.63 eV, where 0.5 was allowed and predicting no change gives 1.03", "least_change_taken_as_resolved": "0.65 eV"}}, "failed": {"barrier for electrons": "an error in a change of 1.63 eV, against a bar of 0.50 and 1.60 for predicting no change"}}, "known_limit": "Against 12 measured cases on GaN and SiC, ten of this method's conduction edges were within about 0.8 eV, as often high as low. MgO's was about 3 eV too low, and that of an oxide of Al and Ti 1.5 eV too high. So a change in the barrier for electrons between insulators was no better than predicting none.", "caveats": ["By our own rule, a cell is partly crystallised if its cations' strongest Bragg peak is over half a perfect crystal's. Glassy ones have 0.15 to 0.4 of it, and some lie between.", "The hybrid's gaps of these glasses can miss those of real films by about 2 eV either way. Silica's is 9.9 eV against a measured 8.9 (Afanas'ev and Stesmans, 2000), and MgO's barriers on GaN are 2.3 eV for holes and 0.1 for electrons, against a measured 1.2 and 2.8 (Supardan and colleagues, 2019)."], "quench_ps": 13.8, "partly_crystallised": false, "density_g_cm3": 4.257, "optical_permittivity_zz": 4.432, "gap_ev": {"r2scan": 3.469, "hse06": 4.32, "dielectric_dependent_pbe0": 4.874, "dielectric_dependent_pbe0_with_vibrations": 4.396}, "cations": {"Al": {"anions_around": 4.364, "median_bond_angstrom": 1.83}, "Zr": {"anions_around": 6.273, "median_bond_angstrom": 2.162}}, "largest_force_left_ev_angstrom": 0.016, "structure_from_learned_potential": {"lattice_angstrom": [[11.278, 0.0, 0.0], [0.0, 11.278, 0.0], [0.0, 0.0, 11.278]], "sites_fractional": [["Al", 0.1875, 0.537, 0.3345], ["O", 0.8229, 0.9396, 0.8683], ["Zr", 0.9224, 0.3994, 0.8992], ["O", 0.6941, 0.0994, 0.6648], ["Zr", 0.3107, 0.4312, 0.131], ["Al", 0.3397, 0.5481, 0.8454], ["Al", 0.4102, 0.293, 0.8655], ["N", 0.4201, 0.7985, 0.2728], ["O", 0.8923, 0.8109, 0.6738], ["N", 0.2682, 0.5625, 0.9987], ["O", 0.0784, 0.8903, 0.3599], ["Zr", 0.5456, 0.7962, 0.5859], ["Zr", 0.2725, 0.7971, 0.6739], ["O", 0.8594, 0.1298, 0.2302], ["O", 0.1802, 0.8104, 0.0454], ["N", 0.7801, 0.3973, 0.7676], ["N", 0.6596, 0.482, 0.3771], ["Zr", 0.9831, 0.483, 0.1822], ["O", 0.1991, 0.483, 0.4827], ["Al", 0.5797, 0.1521, 0.2158], ["O", 0.8418, 0.5905, 0.2173], ["N", 0.0983, 0.4667, 0.8309], ["Al", 0.2993, 0.1841, 0.2989], ["Al", 0.5837, 0.3971, 0.0858], ["N", 0.5788, 0.0256, 0.1205], ["O", 0.9946, 0.3999, 0.5626], ["O", 0.5944, 0.6922, 0.44], ["O", 0.7233, 0.891, 0.2992], ["O", 0.7002, 0.8288, 0.0418], ["O", 0.6313, 0.6664, 0.2046], ["Zr", 0.9514, 0.0913, 0.8944], ["Zr", 0.6434, 0.5313, 0.8146], ["O", 0.3191, 0.0297, 0.9967], ["O", 0.8859, 0.74, 0.4394], ["O", 0.2922, 0.2785, 0.4285], ["Al", 0.6056, 0.5385, 0.5368], ["Al", 0.7892, 0.0269, 0.3347], ["O", 0.8675, 0.0198, 0.4669], ["Zr", 0.7416, 0.3298, 0.3586], ["N", 0.7236, 0.6862, 0.8632], ["N", 0.0923, 0.0637, 0.9988], ["N", 0.6644, 0.2829, 0.1724], ["Zr", 0.6651, 0.2758, 0.6819], ["Al", 0.0386, 0.7509, 0.403], ["O", 0.2834, 0.2314, 0.1487], ["O", 0.0951, 0.1727, 0.3131], ["Al", 0.1122, 0.5687, 0.9522], ["Al", 0.9091, 0.6832, 0.5882], ["Zr", 0.8359, 0.9888, 0.6312], ["Zr", 0.3838, 0.3668, 0.5722], ["O", 0.4569, 0.1641, 0.3104], ["Al", 0.1493, 0.3165, 0.8017], ["N", 0.4372, 0.8455, 0.7347], ["O", 0.7823, 0.5721, 0.546], ["Zr", 0.7667, 0.6408, 0.0487], ["Al", 0.5283, 0.1174, 0.4464], ["Al", 0.1878, 0.9369, 0.9579], ["O", 0.772, 0.3199, 0.5378], ["Al", 0.7037, 0.9825, 0.9773], ["O", 0.9204, 0.3504, 0.325], ["N", 0.5664, 0.9793, 0.8837], ["O", 0.9829, 0.0386, 0.7185], ["O", 0.7876, 0.1202, 0.9877], ["N", 0.3126, 0.5841, 0.2461], ["N", 0.686, 0.491, 0.9989], ["O", 0.9407, 0.5695, 0.6934], ["N", 0.4965, 0.9712, 0.5074], ["N", 0.9299, 0.3161, 0.0869], ["O", 0.4552, 0.3537, 0.001], ["N", 0.1449, 0.4122, 0.2339], ["O", 0.5094, 0.2315, 0.551], ["O", 0.3706, 0.4116, 0.7684], ["O", 0.2534, 0.6235, 0.7335], ["Zr", 0.1114, 0.5274, 0.6464], ["N", 0.9634, 0.5662, 0.0138], ["Zr", 0.1104, 0.3059, 0.4616], ["Zr", 0.7534, 0.6478, 0.3582], ["Zr", 0.4822, 0.5944, 0.3148], ["O", 0.5316, 0.22, 0.8001], ["O", 0.2661, 0.0382, 0.3417], ["Zr", 0.3519, 0.8971, 0.4169], ["Zr", 0.5419, 0.7848, 0.8786], ["O", 0.5699, 0.4262, 0.6498], ["O", 0.1992, 0.3259, 0.6469], ["O", 0.3401, 0.1034, 0.7185], ["O", 0.0669, 0.6308, 0.3073], ["O", 0.667, 0.1334, 0.364], ["O", 0.4481, 0.5033, 0.4785], ["O", 0.2577, 0.2553, 0.9039], ["Al", 0.7893, 0.8096, 0.789], ["Al", 0.9842, 0.2344, 0.2258], ["O", 0.4846, 0.4571, 0.1928], ["N", 0.2159, 0.9301, 0.5579], ["Zr", 0.1737, 0.0525, 0.6737], ["N", 0.4508, 0.8149, 0.0312], ["Al", 0.8536, 0.4438, 0.62], ["O", 0.6816, 0.873, 0.6828], ["Al", 0.1193, 0.031, 0.4048], ["Al", 0.7967, 0.2192, 0.1049], ["Zr", 0.3147, 0.7316, 0.1207], ["Al", 0.226, 0.1552, 0.0238], ["N", 0.0035, 0.2512, 0.833], ["O", 0.0988, 0.1368, 0.5259], ["O", 0.0745, 0.6893, 0.5521], ["O", 0.5903, 0.6414, 0.663], ["Al", 0.4645, 0.983, 0.0121], ["O", 0.1879, 0.908, 0.8024], ["O", 0.4811, 0.607, 0.8697], ["Zr", 0.5843, 0.8474, 0.193], ["Zr", 0.5061, 0.0373, 0.7217], ["O", 0.3718, 0.7501, 0.5243]]}, "structure_after_r2scan": {"lattice_angstrom": [[11.248, -0.232, -0.256], [-0.232, 11.171, -0.021], [-0.256, -0.021, 11.287]], "sites_fractional": [["Al", 0.2006, 0.5127, 0.3429], ["O", 0.8196, 0.9407, 0.861], ["Zr", 0.914, 0.4125, 0.9135], ["O", 0.6955, 0.1051, 0.6753], ["Zr", 0.3111, 0.4162, 0.1194], ["Al", 0.3356, 0.5346, 0.8428], ["Al", 0.3969, 0.267, 0.8457], ["N", 0.4203, 0.7815, 0.2626], ["O", 0.8878, 0.8214, 0.6713], ["N", 0.2745, 0.5511, 0.9966], ["O", 0.12, 0.8729, 0.3553], ["Zr", 0.5363, 0.8013, 0.5736], ["Zr", 0.2617, 0.8077, 0.6581], ["O", 0.8594, 0.1436, 0.2457], ["O", 0.1691, 0.7643, 0.9938], ["N", 0.7829, 0.4141, 0.7675], ["N", 0.6701, 0.4851, 0.371], ["Zr", 0.99, 0.4996, 0.1816], ["O", 0.2089, 0.471, 0.5021], ["Al", 0.5637, 0.1627, 0.2178], ["O", 0.8525, 0.6045, 0.2191], ["N", 0.0991, 0.4742, 0.8332], ["Al", 0.2836, 0.1919, 0.3014], ["Al", 0.5824, 0.3897, 0.0693], ["N", 0.5492, 0.0232, 0.1403], ["O", 0.9965, 0.4037, 0.5816], ["O", 0.5977, 0.693, 0.4361], ["O", 0.7253, 0.8923, 0.3056], ["O", 0.7091, 0.8397, 0.0547], ["O", 0.6375, 0.6676, 0.1989], ["Zr", 0.9484, 0.0876, 0.9032], ["Zr", 0.6411, 0.5328, 0.8107], ["O", 0.3117, 0.0109, 0.9924], ["O", 0.9076, 0.741, 0.4348], ["O", 0.2812, 0.2688, 0.4457], ["Al", 0.6121, 0.5473, 0.5323], ["Al", 0.7812, 0.0381, 0.3387], ["O", 0.8546, 0.025, 0.4746], ["Zr", 0.7524, 0.3317, 0.3572], ["N", 0.7153, 0.6958, 0.867], ["N", 0.0902, 0.0385, 0.9972], ["N", 0.6617, 0.283, 0.167], ["Zr", 0.6675, 0.2823, 0.6815], ["Al", 0.06, 0.7415, 0.4071], ["O", 0.278, 0.2232, 0.1451], ["O", 0.1065, 0.1673, 0.3143], ["Al", 0.1191, 0.5999, 0.9474], ["Al", 0.9168, 0.6977, 0.5872], ["Zr", 0.8348, 0.0004, 0.6373], ["Zr", 0.3894, 0.3704, 0.567], ["O", 0.4496, 0.195, 0.3142], ["Al", 0.1278, 0.3136, 0.8154], ["N", 0.4355, 0.8528, 0.7236], ["O", 0.7848, 0.5851, 0.5478], ["Zr", 0.7631, 0.6486, 0.0524], ["Al", 0.5189, 0.1235, 0.4417], ["Al", 0.1791, 0.9166, 0.9424], ["O", 0.7715, 0.3291, 0.5388], ["Al", 0.7121, 0.9749, 0.9713], ["O", 0.9389, 0.3458, 0.3557], ["N", 0.5663, 0.9786, 0.8899], ["O", 0.988, 0.0535, 0.7272], ["O", 0.7931, 0.1101, 0.0051], ["N", 0.3144, 0.5639, 0.2419], ["N", 0.6905, 0.4914, 0.9937], ["O", 0.9498, 0.5879, 0.6925], ["N", 0.4955, 0.9671, 0.4855], ["N", 0.9193, 0.3342, 0.1049], ["O", 0.4488, 0.3386, 0.9851], ["N", 0.1391, 0.3946, 0.236], ["O", 0.5057, 0.2254, 0.5587], ["O", 0.3576, 0.4005, 0.7535], ["O", 0.2591, 0.633, 0.7418], ["Zr", 0.1147, 0.5367, 0.6557], ["N", 0.9722, 0.5765, 0.0155], ["Zr", 0.0961, 0.2915, 0.484], ["Zr", 0.7581, 0.6559, 0.3557], ["Zr", 0.4899, 0.5852, 0.3016], ["O", 0.5465, 0.2316, 0.8024], ["O", 0.2766, 0.0387, 0.3311], ["Zr", 0.3455, 0.8875, 0.3938], ["Zr", 0.5297, 0.7794, 0.865], ["O", 0.5708, 0.4322, 0.6439], ["O", 0.1649, 0.2689, 0.6682], ["O", 0.3533, 0.1246, 0.7504], ["O", 0.0859, 0.6153, 0.323], ["O", 0.6597, 0.1414, 0.3648], ["O", 0.4552, 0.4991, 0.4645], ["O", 0.2425, 0.2488, 0.9077], ["Al", 0.7802, 0.8095, 0.7781], ["Al", 0.0053, 0.2596, 0.2364], ["O", 0.4889, 0.4588, 0.1699], ["N", 0.2304, 0.9572, 0.5547], ["Zr", 0.1747, 0.0711, 0.6777], ["N", 0.447, 0.8024, 0.0219], ["Al", 0.8568, 0.4564, 0.6241], ["O", 0.6758, 0.8804, 0.6763], ["Al", 0.1381, 0.0232, 0.4096], ["Al", 0.7973, 0.2189, 0.1164], ["Zr", 0.3154, 0.7127, 0.1076], ["Al", 0.2236, 0.1384, 0.0214], ["N", 0.9841, 0.2591, 0.8657], ["O", 0.0757, 0.1162, 0.5201], ["O", 0.0937, 0.7065, 0.5636], ["O", 0.5891, 0.6492, 0.6593], ["Al", 0.4593, 0.974, 0.0114], ["O", 0.1838, 0.9117, 0.7866], ["O", 0.4799, 0.5966, 0.8646], ["Zr", 0.5849, 0.8516, 0.1951], ["Zr", 0.5129, 0.0431, 0.7276], ["O", 0.358, 0.7504, 0.5139]]}, "run_times": ["r²SCAN and HSE06 on the channel's crystal in our DFT code (4 atoms): 11 s on 16 vCPUs (Intel Xeon).", "melt, quench and vibrations of the glass with PET-MAD, 6 runs (111 atoms): 904 to 1,406 s each on 4 vCPUs (Intel Xeon).", "r²SCAN relaxation of the glass in our DFT code, 6 runs (111 atoms): 122 to 848 s each on 16 vCPUs (AMD EPYC, Intel Xeon).", "levels of the glass in our DFT code, once with HSE06 and twice with dielectric-dependent PBE0, 6 runs (111 atoms): 263 to 396 s each on 16 vCPUs (AMD EPYC, Intel Xeon).", "melt and quench of the insulator on the channel with PET-MAD, 10 runs (297 atoms): 745 to 3,485 s each on 16 vCPUs (AMD EPYC, Intel Xeon).", "r²SCAN relaxation of the stack in our DFT code, 10 runs (387 atoms): 355 to 824 s each on 16 vCPUs (AMD EPYC, Intel Xeon)."]}